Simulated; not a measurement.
{"formula": "ScTi2Co9", "space_group": "R-3m", "property": "relaxed structure and formation energy", "method": {"name": "r²SCAN", "program": "dft", "known_error": "On magnetic metals in our tests, it missed measured formation enthalpies by 0.08 eV per atom and volumes by 2% on average. Its competing phases and elements may have used any of our builds. Put on one zero, their energies agreed within 0.13 meV per atom in nine of ten, but about one magnetic run in fifty ended in another state."}, "notes": ["A learned potential took the relaxation's first steps, and DFT finished it. No distortion of lower symmetry was looked for, except any that an order of spins or orbitals brings, so the crystal may be unstable against one.", "The hull is built from a list of measured and predicted phases of these elements, in the same method. Most of those were relaxed by a learned potential and then loosely by DFT, which in a few left the potential's cell as it was.", "In our tests the cohesive energies of 22 transition metals missed by 0.4 eV per atom on average, and a compound carries its elements' errors in proportion.", "The states at the Fermi level are averaged over about 0.1 eV.", "A label such as Co1 counts that element's sites, in the structure's order.", "The formation energy is relative to hcp Sc (ferromagnetic in r²SCAN, unlike the real metal; the moments lower that metal by about 40 meV per Sc atom), ω-Ti (lower in r²SCAN than its usual form) and ferromagnetic fcc Co (lower in r²SCAN than its usual form).", "Our list of phases has no other structure of this formula, so none was compared.", "r²SCAN puts the magnetic metals Cr, Fe and Co too low in energy beside many of their compounds, so one that has been made can seem unstable, most of all where that element is among its competing phases. In our tests, the formation energies of CoSb, Co₂P, Zr₂Co, HfCo₂, FeGe, FeSi and Cr₃Si lay about 0.1 to 0.2 eV per atom above measured ones, but those of Pt's alloys with Cr or Fe (CrPt₃, FePt, FePt₃ and Fe₃Pt) lay about as far below.", "r²SCAN can give a metal moments that are too large, or that the real one lacks, and can choose the wrong order."], "caution": "Some of these results are doubtful; see the notes after them.", "values": {"formation_energy_eV_per_atom": -0.165, "energy_above_hull_meV_per_atom": 40, "cohesive_energy_eV_per_atom": 4.83, "band_gap_eV": 0.0, "states_at_fermi_level_per_eV_per_atom": 0.97, "unenhanced_sommerfeld_coefficient_mJ_per_K2_per_mol_of_atoms": 2.28, "density_g_per_cm3": 7.38, "volume_Å3_per_atom": 12.59, "magnetic_order": "ferrimagnetic", "kind_of_order_is_decided_in_this_method": true, "net_moment_μB_per_formula_unit": 11.2, "dimensions_of_bonding": 3, "is_polar": false, "nearest_neighbours_Å": {"Co–Co": 2.33, "Ti–Co": 2.71, "Sc–Co": 2.75}, "neighbours": {"Sc": "18 Co (6 at 2.75 and 12 at 3.09 Å) and 2 Ti at 3.28 Å", "Ti": "12 Co (6 at 2.71, 3 at 2.80 and 3 at 2.81 Å), 3 Ti at 2.98 Å and 1 Sc at 3.28 Å", "Co1": "6 Co at 2.34 Å and 6 Ti at 2.81 Å [icosahedron]", "Co2": "9 Co (3 at 2.39, 3 at 2.43 and 3 at 2.75 Å) and 3 Sc at 2.75 Å", "Co3": "7 Co at 2.33 to 2.43 Å, 3 Ti (2 at 2.71 and 1 at 2.80 Å) and 2 Sc at 3.09 Å [icosahedron]"}, "lowest_mixture_of_other_formulas": [{"formula": "Co", "share_of_atoms": 0.417}, {"formula": "TiCo", "space_group": "Pm-3m", "share_of_atoms": 0.333, "formation_energy_eV_per_atom": -0.408, "structure_is_from": "the Materials Project"}, {"formula": "ScCo2", "space_group": "Fd-3m", "share_of_atoms": 0.25, "formation_energy_eV_per_atom": -0.275, "structure_is_from": "the Materials Project"}], "energy_above_that_mixture_meV_per_atom": 40}, "structure": {"cell": {"a": 4.755, "c": 23.146}, "sites": [["Sc", "3a", 0, 0, 0], ["Ti", "6c", 0, 0, 0.1418], ["Co", "3b", 0, 0, 0.5], ["Co", "6c", 0, 0, 0.3352], ["Co", "18h", 0.1633, 0.8367, 0.2478]], "relaxed_in": "r²SCAN", "before_relaxation": {"source": "a calculated one from the Alexandria database", "space_group": "R-3m", "cell": {"a": 4.738, "c": 23.361}, "sites": [["Sc", "3a", 0, 0, 0], ["Ti", "6c", 0, 0, 0.1403], ["Co", "3b", 0, 0, 0.5], ["Co", "6c", 0, 0, 0.3357], ["Co", "18h", 0.1632, 0.8368, 0.2479]]}}, "notes_on_the_results": {"notes": ["In its magnetic order, a distortion strains the crystal by up to 0.9% and shifts atoms by up to 0.01 Å, which is averaged out in the structure that is given."]}, "run_times": {"relaxation_and_ground_state": ["The learned potential PET-OMat, first guess at the structure, which DFT may not use (12 atoms): 13 s on 4 vCPUs (AMD EPYC).", "r²SCAN single point, 2 runs (12 atoms, spin-polarised): 28 s (64 k-points) and 53 s (320 k-points, light settings) on 4 vCPUs (AMD EPYC).", "r²SCAN single point, 5 runs (12 atoms, 320 k-points, spin-polarised, light settings): 4.8 to 11 min each on 16 vCPUs (AMD EPYC), summing to 36 min.", "r²SCAN single point (12 atoms, 320 k-points, spin-polarised, light settings): 5.3 min on 32 vCPUs (AMD EPYC).", "r²SCAN relaxation, 4 runs (12 atoms, spin-polarised): from 15 s (256 k-points, 5 steps) to 48 s (256 k-points, 7 steps) on 16 vCPUs (AMD EPYC), summing to 2.2 min.", "r²SCAN single point, 22 runs (12 atoms, light settings): from 11 s (320 k-points) to 76 s (320 k-points, spin-polarised) on 4 vCPUs (AMD EPYC), summing to 15 min.", "r²SCAN single point, 57 runs (spin-polarised): from 15 s to 75 s (both of those: 12 atoms, 320 k-points, light settings) on 16 vCPUs (AMD EPYC), summing to 36 min.", "r²SCAN single point, with its SCF unconverged (12 atoms, 320 k-points, spin-polarised, light settings): 6.5 min on 16 vCPUs (AMD EPYC).", "r²SCAN single point with band energies, 2 runs (12 atoms, 576 k-points, bands at 196 k-points, spin-polarised): 37 to 48 s each on 16 vCPUs (AMD EPYC).", "Together these used 26 vCPU-hours."]}}